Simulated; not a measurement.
{"formula": "La5Si3O", "space_group": "P6_3/mcm", "property": "relaxed structure and formation energy", "method": {"name": "r²SCAN", "program": "dft", "known_error": "On alloys and other crystals with few anions or none in our tests, it missed measured formation enthalpies by 0.05 eV per atom and volumes by 1.5% on average. Its competing phases and elements may have used one too. Put on one zero, their energies agreed within 0.13 meV per atom in nine of ten, but about one magnetic run in fifty ended in another state."}, "notes": ["A learned potential took the relaxation's first steps, and DFT finished it. No distortion of lower symmetry was looked for, except any that an order of spins or orbitals brings, so the crystal may be unstable against one.", "The hull is built from a list of measured and predicted phases of these elements, in the same method. Most of those were relaxed by a learned potential and then loosely by DFT, which in a few left the potential's cell as it was.", "The states at the Fermi level are averaged over about 0.1 eV.", "A label such as La1 counts that element's sites, in the structure's order.", "The formation energy is relative to double hcp La, diamond Si and O₂ molecules."], "structure": {"cell": {"a": 8.952, "c": 6.72}, "sites": [["La", "4d", "1/3", "2/3", 0], ["La", "6g", 0.2296, 0, 0.25], ["Si", "6g", 0.6019, 0, 0.25], ["O", "2b", 0, 0, 0]], "relaxed_in": "r²SCAN", "before_relaxation": {"source": "a guess, made by putting other elements into a known structure and scaling its cell", "space_group": "P6_3/mcm", "cell": {"a": 8.983, "c": 6.741}, "sites": [["La", "4d", "1/3", "2/3", 0], ["La", "6g", 0.2291, 0, 0.25], ["Si", "6g", 0.6022, 0, 0.25], ["O", "2b", 0, 0, 0]]}}, "values": {"formation_energy_eV_per_atom": -1.252, "energy_above_hull_meV_per_atom": 25, "cohesive_energy_eV_per_atom": 5.31, "band_gap_eV": 0.0, "states_at_fermi_level_per_eV_per_atom": 0.51, "unenhanced_sommerfeld_coefficient_mJ_per_K2_per_mol_of_atoms": 1.21, "density_g_per_cm3": 5.66, "volume_Å3_per_atom": 25.91, "magnetic_order": "none", "dimensions_of_bonding": 3, "is_polar": false, "nearest_neighbours_Å": {"La–O": 2.65, "La–Si": 3.1}, "neighbours": {"La1": "6 Si at 3.21 Å and 8 La (2 at 3.36 and 6 at 3.92 Å)", "La2": "2 O at 2.65 Å (79° apart), 5 Si (2 at 3.10, 1 at 3.33 and 2 at 3.68 Å) and 10 La (2 at 3.56, 4 at 3.92 and 4 at 3.94 Å)", "Si": "9 La at 3.10 to 3.68 Å", "O": "6 La at 2.65 Å [OLa₆ octahedron, angles 84 to 96°]"}, "shortest_distances_of_other_pairs_Å": {"Si–Si": 3.82}, "lowest_mixture_of_other_formulas": [{"formula": "La4Si3", "space_group": "I-43d", "share_of_atoms": 0.518, "formation_energy_eV_per_atom": -0.762, "structure_is_by_analogy": true}, {"formula": "La5Si3", "space_group": "I4/mcm", "share_of_atoms": 0.296, "formation_energy_eV_per_atom": -0.676, "structure_is_from": "the Materials Project"}, {"formula": "La2O3", "space_group": "P-3m1", "share_of_atoms": 0.185, "formation_energy_eV_per_atom": -3.683, "structure_is_from": "the Materials Project"}], "energy_above_that_mixture_meV_per_atom": 25}, "notes_on_the_results": {"notes": ["Another structure of this formula, one from Alexandria in space group I4/mcm, lies 7 meV per atom below the crystal. That structure has a formation energy of −1.259 eV per atom and 26.2 Å³ per atom, and is listed with 18 atoms in its primitive cell. On its own mesh of k-points, that structure's gap is zero in r²SCAN (a full calculation may find another magnetic order).", "No lower state came from starting with parallel or opposed spins. The first, coarse run had moments, which died in the relaxation."]}, "run_times": {"relaxation_and_ground_state": ["The learned potential PET-MAD, first guess at the structure, which DFT may not use (18 atoms): 16 s on 4 vCPUs (AMD EPYC).", "r²SCAN single point, 7 runs (18 atoms): from 17 s (96 k-points, light settings) to 60 s (96 k-points, spin-polarised, light settings) on 4 vCPUs (AMD EPYC), summing to 5.0 min.", "r²SCAN single point, 4 runs: from 15 s (18 atoms, 288 k-points) to 23 s (36 atoms, 48 k-points, spin-polarised, light settings) on 16 vCPUs (AMD EPYC), summing to 74 s.", "r²SCAN relaxation, 2 runs (18 atoms, 150 k-points, spin-polarised, 5 steps): 41 to 43 s each on 16 vCPUs (AMD EPYC).", "r²SCAN single point with band energies (18 atoms, 150 k-points, bands at 68 k-points): 29 s on 16 vCPUs (AMD EPYC).", "Together these used 71 vCPU-minutes."]}}